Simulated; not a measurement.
{"formula": "BaMg5Bi4", "space_group": "P-3m1", "property": "point defect", "of": {"defect": "Al on Mg's site", "site": ["Mg", "2d", "1/3", "2/3", 0.2048]}, "method": {"name": "HSE06 supercell at one k-point, with the atoms held where r²SCAN+rVV10 left them after a search in PBEsol, and corrected for its size", "program": "VASP 6.6.1, with our DFT code for the band gap and the permittivities, and pydefect 0.10.1 for the correction"}, "notes": ["Only the nearest neighbours are listed, so longer bonds may be left out.", "A shallow level's depth isn't the hybrid's own, since the model takes its mass and permittivity from the study in r²SCAN.", "The remaining notes are on the crystal's structure and ground state.", "Without spin–orbit coupling, the gap in r²SCAN+rVV10 of a compound of Pb, Bi or Po can be far wider than the real one, as it is in PbTe and Bi₂Te₃.", "With spin–orbit coupling a gap in r²SCAN+rVV10 is usually too narrow, so it needn't be nearer the real one than the gap without."], "caution": "Some of these results are doubtful; see the notes after them.", "structure": {"cell": {"a": 4.756, "c": 15.643}, "sites": [["Ba", "1a", 0, 0, 0], ["Mg", "1b", 0, 0, 0.5], ["Mg", "2d", "1/3", "2/3", 0.2048], ["Mg", "2d", "1/3", "2/3", 0.67], ["Bi", "2d", "1/3", "2/3", 0.3962], ["Bi", "2d", "1/3", "2/3", 0.8581]], "relaxed_in": "r²SCAN+rVV10", "starting_structure": "a calculated one, made by putting other elements into a structure from the Materials Project or the Crystallography Open Database and relaxing it with the learned potential PET-OMat"}, "values": {"host_band_gap_eV": 0.59, "stable_charges": [1, 0], "transition_levels": [{"charges": "+1/0", "above_valence_band_eV": 0.59, "below_conduction_band_eV": 0.0, "kind": "shallow donor"}]}, "ground_state": {"method": "r²SCAN+rVV10", "program": "our DFT code", "energy_above_hull_meV_per_atom": 7, "magnetic_order": "none"}, "notes_on_the_results": {"notes": ["Charges from +1 to −1 were calculated, in a supercell of 60 atoms whose images lie 9.5 Å apart. There, at one mean-value k-point, away from Γ, VASP relaxed twelve defect structures with PBEsol, and then, with r²SCAN+rVV10, the best at each charge that the defect held. A relaxation stops, often at its first step in the second functional, once it is predicted to gain under 4 meV more in the first or 8 meV in the second, and that gain is counted. One that runs out of steps may have up to 50 meV left. The size correction (after Kumagai and Oba) uses a static permittivity of 23 to 24 by axis. Of three sites it is on the one that is lowest at a charge of +1, by 0.08 and 0.81 eV in PBEsol. Its other charges were started only there, and on another site its levels may differ.", "VASP then ran HSE06 on two of the defect's structures and on the perfect cell, with the atoms held. Those are the states that were stable in r²SCAN or might become so, and the hybrid hasn't tested any other charge. The valence-band top is the perfect cell's highest level, moved by r²SCAN's step from its k-point to the true top, and the gap of 0.6 eV is HSE06's by our DFT code. Spin–orbit coupling is left out, and may narrow that gap by up to about 1 eV.", "As the Fermi level rises through the gap, the defect's charge goes from +1 to 0. (+1/0) is shallow: no deeper state of its electron was found, and a hydrogen-like model with a calculated band mass of 0.3 free-electron masses binds it by under 0.01 eV. No negative state was found to be stable in the gap.", "Counting from the valence-band top, the study from r²SCAN+rVV10's energies, in the same gap, has (+1/0) shallow, under 0.01 eV from the conduction-band bottom by a hydrogen-like model.", "At a charge of +1, it has 4 Bi at 2.83 to 2.87 Å and 3 Mg at 3.40 to 3.43 Å, where Mg had 4 Bi at 2.92 to 2.99 Å and 3 Mg at 3.37 Å.", "In HSE06 some of the charge is in a band at a charge of 0, so that state is left out.", "At a charge of −1 the extra electrons spread widely from each of the search's usual starting structures that settled in PBEsol, whose conduction band lies too low. So four distorted starting structures were relaxed again at a k-point where that band lies 0.55 eV higher. The lowest structure that kept those electrons localised gave no such state back at the usual k-point, with its atoms held. A DX centre isn't ruled out.", "These further numbers aren't settled. A state at a charge of 0 isn't counted, since some of the charge is in a band. If it is counted, then by HSE06's own states, at +1 and 0, (+1/0) lies 0.43 eV inside the conduction band. The energy of so spread an electron depends on the cell. At its one k-point, the perfect crystal's lowest empty level lies 0.58 eV above the conduction-band bottom, and the electron gains up to 0.07 eV by exchange with itself."], "on_the_method": {"known_error": "Twenty donors' levels were 0.13 eV from measured ones on average, but the eight deeper than 0.1 eV were 0.3 off and the worst 1.2."}}, "run_times": {"this_property": ["Our DFT code, r²SCAN single point, 2 runs (10 atoms): 6 s (36 k-points) and 8 s (144 k-points) on 4 vCPUs (AMD EPYC).", "Our DFT code, r²SCAN single point with band energies (10 atoms, 98 k-points, bands at 76 k-points): 11 s on 16 vCPUs (AMD EPYC).", "Our DFT code, r²SCAN single point with band energies, 3 runs (10 atoms, 98 k-points): from 8 s (bands at 5 k-points) to 12 s (bands at 26 k-points) on 4 vCPUs (AMD EPYC), summing to 31 s.", "Our DFT code, HSE06 single point with band energies (10 atoms, 72 k-points, bands at 1 k-point): 69 s on 16 vCPUs (AMD EPYC).", "Our DFT code, r²SCAN single point with band energies (10 atoms, 72 k-points, bands at 4 k-points): 5 s on 4 vCPUs (AMD EPYC).", "Our DFT code, r²SCAN DFPT Γ-point phonons, permittivity and Born charges with their ground state (10 atoms, 144 k-points, 1,125-point k-mesh for the density and further k-points of its own for the field's response): 2.6 min on 16 vCPUs (AMD EPYC).", "pydefect, finite-size charge corrections, 13 runs: 2 to 3 s each on 4 vCPUs, summing to 29 s.", "Its runs, timed or not, include those on the perfect crystal, and the semilocal search for the defect's structures."]}}